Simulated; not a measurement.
{"formula": "MnFeCoSb", "space_group": "F-43m", "property": "magnetocrystalline anisotropy and orbital moments", "method": {"name": "r²SCAN with spin–orbit coupling, by second variation with a local stand-in for r²SCAN's exchange–correlation kernel in the spins' response", "program": "dft", "known_error": "We haven't tested its orbital moments against measurements."}, "notes": ["These values belong to the calculated collinear order, which may well not be the real one, and another order would have others.", "Orbital moments are means over a site's atoms, within atomic spheres, in second variation, and positive where parallel to the atom's spin.", "The finest k-mesh has 729 points, with 42 empty bands and a smearing of 0.1 eV.", "The remaining notes are on the crystal's structure and ground state.", "r²SCAN puts the magnetic metals Cr, Fe and Co too low in energy beside many of their compounds, so one that has been made can seem unstable, most of all where that element is among its competing phases.", "r²SCAN can give a metal moments that are too large, or that the real one lacks, and can choose the wrong order."], "caution": "The crystal's structure or ground state is in some doubt; see the notes after the results.", "values": {"anisotropy_constant_MJ_per_m3": null, "spin_magnetisation_T": 1.13, "orbital_moments_μB": {"spins along a": {"Mn": 0.016, "Fe": -0.009, "Co": 0.031}}}, "structure": {"cell": {"a": 5.935}, "sites": [["Mn", "4a", 0, 0, 0], ["Fe", "4c", 0.25, 0.25, 0.25], ["Co", "4d", 0.75, 0.75, 0.75], ["Sb", "4b", 0.5, 0.5, 0.5]], "relaxed_in": "r²SCAN", "starting_structure": "a calculated one from the Open Quantum Materials Database"}, "ground_state": {"method": "r²SCAN", "program": "dft", "energy_above_hull_meV_per_atom": 242, "magnetic_order": "ferromagnetic"}, "notes_on_the_results": {"notes": ["Spin–orbit coupling is added to the collinear state by second variation. In r²SCAN the spin moments within atomic spheres are Mn 3.30, Fe 0.91, Co 1.07 μB.", "The crystal and its order are cubic, so to second order in the coupling no direction is favoured. The fourth-order constant that is left isn't calculated. In a metal it is usually some hundredths of a MJ/m³, but can be much more where an atom has a large orbital moment.", "The remaining notes are on the crystal's structure and ground state.", "A non-collinear magnetic order, of which none was calculated, is likely to be lower."]}, "run_times": {"this_property": ["r²SCAN single point with force-theorem magnetic anisotropy (4 atoms, 9×9×9 k-mesh, spin-polarised): 29 s on 4 vCPUs (Intel Xeon)."]}}